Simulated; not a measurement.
{"formula": "MgGa4Sn", "space_group": "P-1", "property": "orbital make-up of the electronic states", "method": {"name": "r²SCAN, with Löwdin's projections of the states", "program": "our DFT code", "known_error": "In our tests on 61 crystals, our DFT code and VASP agreed within 0.05 eV on a centre and 1 point on a share nine times in ten, but another choice of orbitals often changes a share by 10 to 60% of itself, and typically moves a centre by 0.1 eV, or by 0.3 for an early metal's d and 0.7 for a metal's p."}, "notes": ["Our DFT code projects the states on free atoms' orbitals, made orthogonal by Löwdin's method, and our own script averages over energy, so counts and shares are approximate.", "A shell's centre is the mean energy of the middle 80% of its filled states, over all its element's atoms, and its marks are the means around their 10% and 90% points. Its count includes its share of the bonds, so a formally empty shell has one too.", "Energies are from the Fermi level, and states are counted down to −17 eV. A shell may have gaps between its marks, so its centre is a mean and needn't be a level. Weight in a distant band can pull a mark far out, and the centre too.", "Densities of states are of both spins, and are converged to about 5%, except beside narrow peaks and in dips. Those at the Fermi level are averaged over about 0.1 eV, so beside a steep edge they take in its tail.", "The rest of the states lies in shells that aren't named, such as most elements' outer s, or in no orbital, as between the atoms. Most metals' empty p shells aren't projected on, so their neighbours' counts and shares take in part of that weight.", "These states are calculated without spin–orbit coupling, which would split Sn 5p.", "The remaining notes are on the crystal's structure and ground state.", "r²SCAN puts grey tin, the reference for Sn, about 0.1 eV per atom too far below white tin, the metal (against the real difference in Mehl et al., arXiv:2010.07168). So a metal's formation energy can be about 0.1 eV too high for each Sn atom, as our fit to measured intermetallics also finds, with a wide scatter. That changes its energy above the hull only where elemental Sn is a competing phase."], "caution": "The crystal's structure or ground state is in some doubt; see the notes after the results.", "values": {"filled_shells": {"Ga 4s": {"electrons_per_atom": 1.2, "centre_eV": -6.15, "lower_mark_eV": -9.9, "upper_mark_eV": -1.7}, "Ga 4p": {"electrons_per_atom": 2.2, "centre_eV": -3.69, "lower_mark_eV": -8.5, "upper_mark_eV": -0.7}, "Sn 5s": {"electrons_per_atom": 1.5, "centre_eV": -6.71, "lower_mark_eV": -10.2, "upper_mark_eV": -1.8}, "Sn 5p": {"electrons_per_atom": 2.3, "centre_eV": -3.21, "lower_mark_eV": -8.1, "upper_mark_eV": -0.6}}, "states_at_the_fermi_level_per_eV_per_atom": 0.31, "mean_states_per_eV_per_atom_in_ranges_from_the_fermi_level": {"−1.5 to 0 eV": 0.37, "−0.3 to 0 eV": 0.31, "0 to 0.3 eV": 0.34, "0 to 1.5 eV": 0.38}, "shares_at_the_fermi_level_percent": {"Ga 4p": 53, "Sn 5p": 20, "Ga 4s": 16, "Sn 5s": 4, "the rest": 7}, "states_at_the_fermi_level_per_eV_per_atom_of_its_element": {"Ga 4s": 0.075, "Ga 4p": 0.25, "Sn 5s": 0.071, "Sn 5p": 0.37}}, "structure": {"cell": {"a": 5.095, "b": 7.177, "c": 8.391, "alpha": 122.97, "beta": 89.58, "gamma": 99.27}, "sites": [["Mg", "2i", 0.1108, 0.4396, 0.1596], ["Ga", "2i", 0.1579, 0.7567, 0.5593], ["Ga", "2i", 0.2351, -0.0194, 0.9247], ["Ga", "2i", 0.352, 0.4561, 0.6096], ["Ga", "2i", 0.412, 0.6615, 0.987], ["Sn", "2i", 0.2689, 0.9689, 0.3577]], "relaxed_in": "r²SCAN", "starting_structure": "a calculated one from the Alexandria database"}, "ground_state": {"method": "r²SCAN", "program": "our DFT code", "energy_above_hull_meV_per_atom": 113, "magnetic_order": "none"}, "notes_on_the_results": {"notes": ["Within 1.5 eV of the Fermi level the density of states, per eV and atom and averaged over about 0.1 eV, is highest (0.43) at +1.15 eV. Within 1.5 eV of the Fermi level it is lowest (0.30) at −0.10 eV.", "The remaining notes are on the crystal's structure and ground state.", "The crystal's relaxation moved far from the starting structure.", "Started from a learned potential's guess instead, DFT relaxes the crystal into another form, with space group P-1 and 20.21 Å³ per atom, which is 5 meV per atom lower, and which the energy above the hull doesn't count."]}, "run_times": {"this_property": ["Our DFT code, r²SCAN single point with density of states (12 atoms, 210 k-points, 1,300-point k-mesh for the density of states): 57 s on 16 vCPUs (AMD EPYC)."]}}